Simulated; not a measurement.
{"formula": "Ag2HfF6", "space_group": "P-62m", "property": "refractive index and optical absorption", "method": {"name": "r²SCAN by independent particles, moved to HSE06's gap, without excitons, local fields, phonons or spin–orbit coupling", "program": "dft", "known_error": "In our tests on 54 crystals with direct gaps over 1.2 eV, it missed the refractive index measured below the gap by 3% on average, while Abbe numbers were about a quarter too high, and absorption near the edge was often only half the measured."}, "notes": ["The onsets rest on HSE06's gap, which is too narrow in such halides, and leave out excitons, which lower a real edge and so take back part of that error. In our tests on five, that gap lay from 1.5 eV under the measured edge of absorption to 0.3 above it.", "The remaining notes are on the crystal's structure and ground state.", "r²SCAN puts Cu's and Ag's filled d levels too high, so such a compound's gap is typically 1 to 2 eV too narrow, and can close.", "With spin–orbit coupling a gap in r²SCAN is usually too narrow, so it needn't be nearer the real one than the gap without."], "caution": "Some of these results are doubtful; see the notes after them.", "values": {"refractive_index_at_long_wavelengths": 1.7, "electronic_permittivity": 2.88, "refractive_index_at_589_nm": 1.71, "refractive_index_at_589_nm_by_polarisation": {"across c": 1.71, "along c": 1.72}, "birefringence_at_long_wavelengths": 0.004, "birefringence_at_589_nm": 0.005, "abbe_number": 64, "onset_of_direct_absorption_at_1_per_μm_eV": 5.51, "onset_above_band_gap_eV": 0.95, "onset_of_direct_absorption_at_10_per_μm_eV": 7.06, "direct_absorption_at_589_nm_per_μm": 0, "efficiency_of_an_ideal_solar_cell_0.5_μm_thick_by_direct_absorption_percent": 0.0}, "structure": {"cell": {"a": 6.143, "c": 3.411}, "sites": [["Ag", "2c", "1/3", "2/3", 0], ["Hf", "1b", 0, 0, 0.5], ["F", "3f", 0.2279, 0, 0], ["F", "3g", 0.664, 0, 0.5]], "relaxed_in": "r²SCAN", "starting_structure": "a calculated one, made by putting other elements into a structure from the Materials Project or the Crystallography Open Database and relaxing it with the learned potential PET-OMat"}, "ground_state": {"method": "r²SCAN", "program": "dft", "energy_above_hull_meV_per_atom": 15, "magnetic_order": "none"}, "notes_on_the_results": {"notes": ["Every transition is moved up by 1.54 eV, which makes the least direct gap 4.59 eV, as in HSE06. The band gap in HSE06 is 4.57 eV, and without phonons nothing is absorbed between the two.", "The transition across r²SCAN's least direct gap, at Γ, is weak: its Kane energy 2|p|²/m is 0.06 eV, as a mean over polarisations (0.10 across c and 0.00 along c). That is summed over the 2 transitions within about 0.03 eV of the lowest. The first transition at that point whose mean Kane energy is 1 eV or more lies 2.31 eV higher.", "Direct absorption that is under 1 per μm, but can still matter in a thick piece, begins at the least direct gap of 4.59 eV.", "Some polarisation reaches 1 per μm at 5.46 eV, and at 5.69 eV all of them do, a spread of 0.22 eV. By axis, it is first reached at 5.46 eV across c and 5.69 eV along c.", "Up to 12 eV, the mean ε₂, smoothed, has peaks of 2.0 at 8.2 eV and 3.1 at 11.4 eV.", "Spin–orbit coupling, which is left out, narrows the least direct gap by 0.21 eV, and may move the onsets by as much.", "The remaining notes are on the crystal's structure and ground state.", "The crystal lies 15 meV per atom above another structure of this formula, one built by analogy with a form of K₂HfF₆, in space group C2/c."]}, "run_times": {"this_property": ["HSE06 single point with band energies (9 atoms, 54 k-points, bands at 3 k-points): 14 s on 16 vCPUs (AMD EPYC).", "r²SCAN single point with independent-particle optics, 2 runs (9 atoms, 200 k-points): 8 s (1 k-point for the optics, 20 empty bands) and 2.6 min (31 empty bands) on 4 vCPUs (AMD EPYC).", "Together these used 15 vCPU-minutes."]}}